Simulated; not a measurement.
{"formula": "Pb2CdO2BrCl", "space_group": "Cm", "property": "one free layer's structure and bands, and the energy to peel it off the crystal", "method": {"name": "r²SCAN+rVV10, with HSE06 for the gap that is marked so", "program": "dft", "known_error": "In our tests its exfoliation energies lay within the wide scatter of measurements for three crystals and 35% under the one measurement for a fourth, the gaps of 11 monolayers were on average a fifth narrower than tunnelling spectra give on a substrate (which itself narrows them), and the ionisation energies of three dichalcogenides were within 0.15 eV of the usual values on a substrate, so that with the narrow gaps their affinities came out 0.4 to 0.6 eV too large, while wide-gap BN's ionisation energy was 1.5 eV too small. Those tests were all without HSE06."}, "notes": ["Here k is in the reciprocal vectors of the layer's cell.", "The layer is polar, so its ionisation energies and affinities are for its lower face and then its upper one, by the heights in its structure.", "The layer's other figures leave out spin–orbit coupling.", "The layer was relaxed with about 14 Å of vacuum between its images, keeping its symmetry, and wasn't tested for distortions or unstable vibrations. Its cell is converged to about 0.3% by its stress, with any steps made between relaxations in fixed cells.", "The space group and the ground state are the bulk crystal's, as are the sizes of the errors in the later notes, though their warnings about the method hold for the layer too.", "The remaining notes are on the crystal's structure and ground state.", "The gap in r²SCAN+rVV10 is typically 20 to 30% too narrow, by our tests.", "With spin–orbit coupling a gap in r²SCAN+rVV10 is usually too narrow, so it needn't be nearer the real one than the gap without."], "caution": "Some of these results are doubtful; see the notes after them.", "values": {"exfoliation_energy_meV_per_Å2": 22.1, "exfoliation_energy_meV_per_atom": 75, "layer_band_gap_eV": 3.51, "layer_gap_is_direct": true, "layer_valence_top_at": "k = (0, 0.5)", "layer_conduction_bottom_at": "k = (0, 0.5)", "layer_band_gap_hse06_eV": 4.04, "layer_band_gap_with_spin_orbit_eV": 3.24, "layer_ionisation_energy_eV": [6.11, 6.2], "layer_electron_affinity_eV": [2.6, 2.69], "layer_step_in_vacuum_level_eV": 0.09, "layer_magnetic_order": "none", "layer_thickness_between_outermost_nuclei_Å": 3.9, "layer_strain_when_freed_percent": {"least": -0.5, "greatest": -0.2}, "layer_spacing_in_the_crystal_Å": 6.54, "shortest_contact_between_layers_Å": 3.6}, "structure": {"free_layer": {"layer_group_in_its_standard_setting": "cm11", "cell": {"a": 3.825, "b": 6.445, "gamma": 107.26}, "columns": ["element", "x", "y", "height_Å"], "atoms": [["Pb", 0.4639, 0.9278, -1.623], ["Pb", 0.9932, 0.9863, 1.441], ["Cd", 0.7281, 0.4562, -0.105], ["O", 0.9012, 0.8024, -0.537], ["O", 0.555, 0.1099, 0.333], ["Br", 0.2666, 0.5332, 1.95], ["Cl", 0.1906, 0.3812, -1.95]], "relaxed_in": "r²SCAN+rVV10"}, "bulk_crystal": {"cell": {"a": 12.331, "b": 3.843, "c": 7.852, "beta": 123.59}, "sites": [["Pb", "2a", 0, 0, 0], ["Pb", "2a", 0.3681, 0, 0.53], ["Cd", "2a", 0.1816, 0, 0.7551], ["O", "2a", 0.3782, 0, 0.8304], ["O", "2a", 0.9896, 0, 0.6967], ["Br", "2a", 0.7569, 0, 0.0743], ["Cl", "2a", 0.617, 0, 0.4683]], "relaxed_in": "r²SCAN+rVV10", "starting_structure": "a calculated one from the Open Quantum Materials Database"}}, "ground_state": {"method": "r²SCAN+rVV10", "program": "dft", "energy_above_hull_meV_per_atom": 2, "magnetic_order": "none"}, "notes_on_the_results": {"notes": ["Where the edges lie is less sure than the gap, since other valleys may come close.", "In HSE06, by the DFT code, at the same positions and without spin–orbit coupling or a dipole correction, the layer's gap is 4.04 eV, direct or nearly so. The crystal's gap in HSE06 is 3.19 eV.", "In the DFT code's r²SCAN+rVV10, with no dipole correction, the layer's gap is 3.24 eV with spin–orbit coupling and 3.51 eV without.", "The shortest contact between the crystal's layers is Pb–Br, which may be partly a chemical bond, unlike those in the van der Waals crystals of our tests."]}, "run_times": {"this_property": ["r²SCAN+rVV10 single point, 13 runs (7 atoms): from 14 s (15 k-points, cell with vacuum) to 43 s (180 k-points) on 4 vCPUs (Intel Xeon), summing to 6.6 min.", "r²SCAN+rVV10 relaxation in a fixed cell, 4 runs (7 atoms, 36 k-points, cell with vacuum): from 8 s (5 steps) to 16 s (6 steps) on 16 vCPUs, summing to 42 s.", "r²SCAN+rVV10 single point with band energies, 2 runs (7 atoms, bands at 60 k-points, cell with vacuum): 16 s (36 k-points) and 17 s (24 k-points) on 16 vCPUs (Intel Xeon).", "r²SCAN+rVV10 single point with band energies, 2 runs (7 atoms, bands at 14 k-points, cell with vacuum): 26 s (36 k-points) and 27 s (24 k-points) on 4 vCPUs (Intel Xeon).", "HSE06 single point with band energies, 2 runs (7 atoms): 13 s (15 k-points, bands at 3 k-points, cell with vacuum) and 26 s (72 k-points, bands at 2 k-points) on 16 vCPUs.", "r²SCAN+rVV10+SOC single point with band energies, 2 runs (7 atoms, 15 k-points, cell with vacuum): 11 s (bands at 11 k-points) and 23 s (with a search for the band edges over many further k-points) on 16 vCPUs (Intel Xeon).", "Together these used 70 vCPU-minutes."]}}